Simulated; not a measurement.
{"formula": "Ca2ZnF6", "space_group": "P2_1/c", "property": "band gap under pressure", "method": {"name": "r²SCAN, from cells of slightly less and more volume with the shape and atoms relaxed, at 0 K", "program": "dft", "known_error": "In our tests of r²SCAN on nine mostly stiff crystals without moments, the gap's dE/d ln V was on average 1.0 eV from the measured one and its dE/dP 7 meV per GPa, though a soft crystal's error per GPa can be many times that."}, "notes": ["The remaining notes are on the crystal's structure and ground state.", "The gap of a halide in r²SCAN is typically 25 to 35% too narrow, by our tests."], "structure": {"cell": {"a": 5.456, "b": 5.793, "c": 8.961, "beta": 119.14}, "sites": [["Ca", "4e", 0.3095, 0.0907, 0.767], ["Zn", "2a", 0, 0, 0], ["F", "4e", 0.0593, 0.083, 0.2282], ["F", "4e", 0.2621, 0.7176, 0.0989], ["F", "4e", 0.355, 0.1728, 0.0538]], "relaxed_in": "r²SCAN", "starting_structure": "a calculated one from the Alexandria database"}, "values": {"gap_slope_with_pressure_meV_per_GPa": 81.1, "gap_slope_with_log_volume_eV": -2.58, "least_direct_gap_slope_with_log_volume_eV": -2.51, "hydrostatic_bulk_modulus_GPa": 31.8}, "ground_state": {"method": "r²SCAN", "program": "dft", "energy_above_hull_meV_per_atom": 76, "band_gap_eV": 6.25, "magnetic_order": "none"}, "notes_on_the_results": {"notes": ["With 2% less and more volume (steps of 0.02 in ln V), and the shape and atoms relaxed, the pressure changes by +0.63 and −0.65 GPa, which is a bulk modulus of 31.8 GPa. Each 1% of volume changes a by 0.45%, b by −0.13% and c by 0.50%, and the angles too.", "The r²SCAN gap changes by +51 meV when squeezed and by −52 meV when stretched, so dE/d ln V is −2.58 eV and dE/dP is 81.1 meV per GPa.", "The least direct gap changes by +48 meV when squeezed and by −52 meV when stretched, so its dE/d ln V is −2.51 eV and its dE/dP is 78.8 meV per GPa."]}, "run_times": {"this_property": ["r²SCAN relaxation in a fixed cell, 9 runs (18 atoms, 168 k-points): from 10 s (1 step) to 22 s (4 steps) on 16 vCPUs (AMD EPYC), summing to 2.4 min.", "r²SCAN single point with band energies, 3 runs (18 atoms): from 7 s (40 k-points, bands at 51 k-points) to 9 s (36 k-points, bands at 60 k-points) on 16 vCPUs, summing to 24 s.", "Together these used 45 vCPU-minutes."]}}